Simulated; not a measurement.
{"formula": "Mg14GaAl", "space_group": "Amm2", "property": "relaxed structure and formation energy", "method": {"name": "r²SCAN", "program": "dft", "known_error": "On alloys and other crystals with few anions or none in our tests, it missed measured formation enthalpies by 0.05 eV per atom and volumes by 1.5% on average. Its competing phases and elements may have used any of our builds. Put on one zero, their energies agreed within 0.13 meV per atom in nine of ten, but about one magnetic run in fifty ended in another state."}, "notes": ["A learned potential took the relaxation's first steps, and DFT finished it. No distortion of lower symmetry was looked for, except any that an order of spins or orbitals brings, so the crystal may be unstable against one.", "The hull is built from a list of measured and predicted phases of these elements, in the same method. Most of those were relaxed by a learned potential and then loosely by DFT, which in a few left the potential's cell as it was.", "The states at the Fermi level are averaged over about 0.1 eV.", "A label such as Mg1 counts that element's sites, in the structure's order.", "The formation energy is relative to hcp Mg, α-Ga and fcc Al.", "The relaxed crystal is itself among the listed phases, one from the Materials Project."], "caution": "Some of these results are doubtful; see the notes after them.", "structure": {"cell": {"a": 10.11, "b": 6.315, "c": 10.804}, "sites": [["Mg", "2a", 0, 0, 0], ["Mg", "2a", 0, 0, 0.4997], ["Mg", "4c", 0.2531, 0, 0.168], ["Mg", "4c", 0.2525, 0, 0.6677], ["Mg", "4d", 0, 0.2499, 0.252], ["Mg", "4e", 0.5, 0.2497, 0.7476], ["Mg", "8f", 0.2616, 0.2494, 0.9207], ["Ga", "2b", 0.5, 0, 0.0032], ["Al", "2b", 0.5, 0, 0.5029]], "relaxed_in": "r²SCAN", "before_relaxation": {"source": "a calculated one from the Alexandria database", "space_group": "Amm2", "cell": {"a": 10.044, "b": 6.389, "c": 10.949}, "sites": [["Mg", "2a", 0, 0, 0], ["Mg", "2a", 0, 0, 0.4999], ["Mg", "4c", 0.2544, 0, 0.1674], ["Mg", "4c", 0.2546, 0, 0.6672], ["Mg", "4d", 0, 0.25, 0.2523], ["Mg", "4e", 0.5, 0.2498, 0.7473], ["Mg", "8f", 0.2635, 0.2497, 0.9209], ["Ga", "2b", 0.5, 0, 0.004], ["Al", "2b", 0.5, 0, 0.5035]]}}, "values": {"formation_energy_eV_per_atom": 0.0, "energy_above_hull_meV_per_atom": 34, "cohesive_energy_eV_per_atom": 1.9, "band_gap_eV": 0.0, "states_at_fermi_level_per_eV_per_atom": 0.39, "unenhanced_sommerfeld_coefficient_mJ_per_K2_per_mol_of_atoms": 0.91, "density_g_per_cm3": 2.1, "volume_Å3_per_atom": 21.56, "magnetic_order": "none", "dimensions_of_bonding": 3, "is_polar": true, "nearest_neighbours_Å": {"Mg–Ga": 3.01, "Mg–Al": 3.02, "Mg–Mg": 3.05}, "neighbours": {"Mg1, Mg2 and Mg5": "12 Mg at 3.11 to 3.21 Å [anticuboctahedron]", "Mg3": "1 Ga at 3.07 Å and 11 Mg at 3.08 to 3.16 Å [anticuboctahedron]", "Mg4": "1 Al at 3.07 Å and 11 Mg at 3.08 to 3.16 Å [anticuboctahedron]", "Mg6": "8 Mg at 3.05 to 3.16 Å, 2 Ga at 3.08 and 3.18 Å and 2 Al at 3.08 and 3.18 Å [anticuboctahedron]", "Mg7": "1 Ga at 3.01 Å, 1 Al at 3.02 Å and 10 Mg at 3.05 to 3.21 Å [anticuboctahedron]", "Ga": "10 Mg at 3.01 to 3.18 Å and 2 Al at 3.16 Å [anticuboctahedron]", "Al": "10 Mg at 3.02 to 3.18 Å and 2 Ga at 3.16 Å [anticuboctahedron]"}, "lowest_mixture_of_other_formulas": [{"formula": "Mg", "share_of_atoms": 0.625}, {"formula": "Mg5Ga2", "space_group": "Ibam", "share_of_atoms": 0.219, "formation_energy_eV_per_atom": -0.142, "structure_is_from": "the Materials Project"}, {"formula": "Mg3Al2", "space_group": "P4_132", "share_of_atoms": 0.156, "formation_energy_eV_per_atom": -0.018, "structure_is_from": "OQMD"}], "energy_above_that_mixture_meV_per_atom": 34}, "notes_on_the_results": {"notes": ["Another structure of this formula, one from the Materials Project in space group P-6m2, lies 4 meV per atom below the crystal, which counts as a tie, and has nearly the same volume.", "No moments survive from a start with parallel spins."]}, "run_times": {"relaxation_and_ground_state": ["The learned potential PET-MAD, first guess at the structure, which DFT may not use (16 atoms): 17 s on 4 vCPUs (AMD EPYC).", "r²SCAN single point, 2 runs (16 atoms): 13 s (108 k-points, light settings) and 18 s (32 k-points, spin-polarised) on 4 vCPUs (AMD EPYC).", "r²SCAN single point, 2 runs (16 atoms): 16 s (108 k-points, spin-polarised, light settings) and 49 s (640 k-points) on 16 vCPUs (Intel Xeon).", "r²SCAN relaxation, 2 runs (16 atoms, 4 steps): 16 s (120 k-points) and 32 s (640 k-points) on 16 vCPUs (Intel Xeon).", "r²SCAN single point with band energies (16 atoms, 144 k-points, bands at 126 k-points): 31 s on 16 vCPUs (Intel Xeon).", "Together these used 42 vCPU-minutes."]}}